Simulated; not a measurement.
{"formula": "C9H14O3", "space_group": "P-1", "property": "relaxed structure and formation energy", "method": {"name": "r²SCAN+rVV10", "program": "dft", "known_error": "On molecular and organic crystals with hydrogen in our tests, none with a Hubbard U, it put 14 formation energies 0.1 eV per atom below their measured enthalpies, and made volumes 5% too small, on average. Its competing phases and elements may have used any of our builds. Put on one zero, their energies agreed within 0.13 meV per atom in nine of ten, but about one magnetic run in fifty ended in another state."}, "notes": ["The hull is built from a list of measured and predicted phases of these elements, in the same method. Most of those were relaxed by a learned potential and then loosely by DFT, which in a few left the potential's cell as it was.", "The formation energy leaves out zero-point energy, which matters with so much hydrogen.", "The cohesive energy is relative to free atoms, and not to free molecules.", "An organic compound can lie far above the hull and still keep, since its bonds change only over high barriers.", "The groups are judged by their atoms' distances, and leave out bonds to metals.", "A label such as C1 counts that element's sites, in the structure's order.", "The formation energy is relative to graphite, H₂ molecules and O₂ molecules.", "Our list of phases has no other structure of this formula, so none was compared.", "In a crystal of molecules, the gap in r²SCAN+rVV10 was typically 35 to 45% narrower than by G₀W₀ in our tests."], "structure": {"cell": {"a": 7.369, "b": 8.126, "c": 8.149, "alpha": 88.25, "beta": 80.36, "gamma": 67.51}, "sites": [["C", "2i", 0.0022, 0.474, 0.1694], ["C", "2i", 0.0775, 0.8355, 0.4156], ["C", "2i", 0.1083, 0.1093, 0.4826], ["C", "2i", 0.1404, 0.3747, 0.884], ["C", "2i", 0.1431, 0.3488, 0.0532], ["C", "2i", 0.186, 0.9441, 0.398], ["C", "2i", 0.2831, 0.7922, 0.9787], ["C", "2i", 0.3482, 0.7874, 0.7918], ["C", "2i", 0.4754, 0.6018, 0.7199], ["H", "2i", 0.0036, 0.4527, 0.3014], ["H", "2i", 0.1373, 0.7066, 0.3504], ["H", "2i", 0.1915, 0.7135, 1.0102], ["H", "2i", 0.1947, 0.9287, 0.0266], ["H", "2i", 0.2169, 0.8444, 0.7306], ["H", "2i", 0.2558, 0.2313, 0.0937], ["H", "2i", 0.2483, 0.2625, 0.6603], ["H", "2i", 0.3364, 0.1713, 0.3884], ["H", "2i", 0.3313, 0.899, 0.3195], ["H", "2i", 0.4131, 0.7378, 0.0409], ["H", "2i", 0.3929, 0.5147, 0.7419], ["H", "2i", 0.3879, 1.0187, 0.7789], ["H", "2i", 0.3923, 0.4543, 0.221], ["H", "2i", 0.4776, 0.3955, 0.4142], ["O", "2i", 0.2097, 0.2209, 0.4708], ["O", "2i", 0.2836, 0.2499, 0.7732], ["O", "2i", 0.4685, 0.8925, 0.7519]], "relaxed_in": "r²SCAN+rVV10", "before_relaxation": {"source": "a measured one from the Crystallography Open Database", "space_group": "P-1", "cell": {"a": 7.556, "b": 8.198, "c": 8.333, "alpha": 88.32, "beta": 79.15, "gamma": 67.17}, "sites": [["C", "2i", 0.0068, 0.4748, 0.1645], ["C", "2i", 0.0781, 0.8363, 0.4164], ["C", "2i", 0.1048, 0.1082, 0.4824], ["C", "2i", 0.138, 0.3768, 0.8818], ["C", "2i", 0.1446, 0.352, 0.0468], ["C", "2i", 0.1831, 0.9442, 0.399], ["C", "2i", 0.2786, 0.7985, 0.9735], ["C", "2i", 0.3506, 0.7904, 0.7906], ["C", "2i", 0.4734, 0.6048, 0.7214], ["H", "2i", 0.0113, 0.4577, 0.2747], ["H", "2i", 0.1306, 0.7265, 0.3602], ["H", "2i", 0.1966, 0.7327, 0.9977], ["H", "2i", 0.2051, 0.9197, 0.0118], ["H", "2i", 0.2381, 0.8415, 0.7363], ["H", "2i", 0.2417, 0.2528, 0.0782], ["H", "2i", 0.2441, 0.2618, 0.6815], ["H", "2i", 0.3052, 0.1788, 0.4036], ["H", "2i", 0.3059, 0.9066, 0.3314], ["H", "2i", 0.3886, 0.7483, 0.027], ["H", "2i", 0.3971, 0.5335, 0.7418], ["H", "2i", 0.4057, 0.9967, 0.7713], ["H", "2i", 0.4147, 0.4447, 0.2274], ["H", "2i", 0.484, 0.3928, 0.3944], ["O", "2i", 0.203, 0.221, 0.471], ["O", "2i", 0.2797, 0.2521, 0.7696], ["O", "2i", 0.4734, 0.8907, 0.7537]]}}, "values": {"formation_energy_eV_per_atom": -0.336, "energy_above_hull_meV_per_atom": 132, "cohesive_energy_eV_per_atom": 4.59, "band_gap_eV": 3.72, "gap_is_direct": false, "least_direct_gap_eV": 3.75, "density_g_per_cm3": 1.27, "volume_Å3_per_atom": 8.54, "magnetic_order": "none", "covalent_groups_of_non_metals_per_formula_unit": {"C6H6O2": 1, "C3H8O": 1}, "dimensions_of_bonding": 0, "is_polar": false, "nearest_neighbours_Å": {"H–O": 0.98, "C–H": 1.08, "C–O": 1.37}, "neighbours": {"C1, C2, C5 and C6": "1 H at 1.08 to 1.09 Å and 2 C at 1.39 Å (C–C–C 120°)", "C3 and C4": "1 O at 1.37 Å and 2 C at 1.39 Å", "C7 and C9": "3 H at 1.09 Å and 1 C at 1.51 to 1.52 Å", "C8": "1 H at 1.10 Å, 1 O at 1.45 Å and 2 C at 1.51 and 1.52 Å", "H1, H2, H3, H4, H5, H6, H9, H10, H11, H13 and H14": "1 C at 1.08 to 1.10 Å", "H7, H8 and H12": "1 O at 0.98 to 1.00 Å, facing 1 O at 1.60 to 1.74 Å (O–H···O 164 to 175°)", "O1, O2 and O3": "1 H at 0.98 to 1.00 Å and 1 C at 1.37 to 1.45 Å"}, "lowest_mixture_of_other_formulas": [{"formula": "CH4", "space_group": "I-43m", "share_of_atoms": 0.385, "formation_energy_eV_per_atom": -0.258, "structure_is_from": "the Materials Project"}, {"formula": "H2O", "space_group": "R-3", "share_of_atoms": 0.346, "formation_energy_eV_per_atom": -1.067, "structure_is_from": "the Materials Project"}, {"formula": "C", "share_of_atoms": 0.269}], "energy_above_that_mixture_meV_per_atom": 132}, "measured": ["Measured at 100 K: a = 7.556 Å, b = 8.198 Å, c = 8.333 Å, α = 88.32°, β = 79.15° and γ = 67.17° (Clausen et al., New Journal of Chemistry, 2010; COD 7053335). The relaxed volume is 4.8% smaller. In the measured cell, the relaxed fractional coordinates put every atom but H within 0.07 Å of its measured place, and every H within 0.24 Å. A measured place of H is often rough, above all where it was found with X-rays, which hardly see H and put it too near the atom that it is bonded to."], "notes_on_the_results": {"notes": ["DFT reaches this structure both by itself and after a learned potential has taken the relaxation's first steps. No distortion of lower symmetry was looked for, except any that an order of spins or orbitals brings, so the crystal may be unstable against one.", "The strongest bonds, judged by their lengths, form separate C₆H₆O₂ and C₃H₈O groups, and the shortest contact between those is H–O at 1.60 Å. Between atoms other than H it is O–O at 2.60 Å.", "No moments survive from a start with parallel spins.", "The band gap is indirect, from the zone-boundary point k = (0.5, 0, 0) to the zone-boundary point k = (0.5, 0.5, 0.5). The least direct gap lies at the zone-boundary point k = (0.5, 0.5, 0.5). Here k is in the reciprocal axes of the conventional cell."]}, "run_times": {"relaxation_and_ground_state": ["The learned potential PET-MAD, first guess at the structure, which DFT may not use (52 atoms): 47 s on 4 vCPUs (AMD EPYC).", "r²SCAN+rVV10 single point, 2 runs (52 atoms, 3×3×3 k-mesh, spin-polarised): 12 to 15 s each on 16 vCPUs (Intel Xeon).", "r²SCAN+rVV10 relaxation, 4 runs (52 atoms): from 8 s (18 k-points, 6 steps) to 33 s (3×3×3 k-mesh, 13 steps) on 16 vCPUs, summing to 68 s.", "r²SCAN+rVV10 single point with band energies, 3 runs (52 atoms, 3×3×3 k-mesh): from 5 s (bands at 15 k-points) to 18 s (bands at 59 k-points) on 16 vCPUs, summing to 34 s.", "Together these used 38 vCPU-minutes."]}}